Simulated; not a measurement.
{"formula": "Cu2MgMnS4", "space_group": "I-42m", "property": "phonon spectrum", "method": {"name": "harmonic phonons by finite displacements in r²SCAN", "program": "The DFT code for the forces and phonopy 4.13 for the dynamical matrices, with our own scripts for the force constants, their interpolation and the sums", "known_error": "In our tests on crystals that r²SCAN makes magnetic metals, the highest optical frequency at Γ, without any longitudinal shift, was typically 4% from the measured one and at worst 19% (12 crystals), but it gave a stable ferromagnet (hcp Co) a large imaginary mode in two programs. Those tests had phonopy's usual interpolation, and not this one, which hasn't been tested against measurement. It's least sure for the softest sound waves, which it can make too stiff or too soft, and so for the displacements, above all in layers, chains or molecules."}, "notes": ["The force constants are from frozen waves at 4 distinct wavevectors, on a superlattice that is at least 10 Å across.", "The electrons are smeared by 0.15 eV, which weakens any anomaly that comes from the Fermi surface.", "The sums over the modes are given whether or not the crystal survives to each temperature, and leave out anharmonicity, thermal expansion, the electrons' part and the spins' part.", "The forces are those of its calculated ferrimagnetic order at 0 K.", "The k-points can move a metal's low modes far: in our tests a denser mesh raised one by half in one metal, and made a large imaginary one real in another.", "An instability that the Fermi surface causes between the calculated wavevectors could be missed, as could a weak one to a uniform strain.", "The Debye temperature is that of a Debye spectrum with the same mean frequency, and can lie far from the usual one, which rests on the sound waves.", "Wavevectors q are in the reciprocal axes of the conventional cell.", "The remaining notes are on the crystal's structure and ground state.", "Without a U, r²SCAN can turn an insulating sulfide or selenide with moments into a metal, as r²SCAN did GaV₄S₈ in our tests, though most such metals had no gap in HSE06 either.", "r²SCAN can give a metal moments that are too large, or that the real one lacks, and can choose the wrong order."], "caution": "The crystal's structure or ground state is in some doubt; see the notes after the results.", "values": {"has_imaginary_modes": false, "highest_frequency_cm-1": 359, "optical_frequencies_at_gamma_cm-1": [78, 93, 93, 109, 109, 125, 191, 204, 204, 259, 272, 272, 286, 287, 292, 329, 329, 331, 337, 337, 343], "frequencies_at_zone_boundary_cm-1": {"q = (1/2, 0, 1/2)": [59, 66, 82, 83, 89, 94, 114, 122, 150, 163, 188, 189, 252, 259, 279, 280, 286, 288, 324, 324, 331, 343, 344, 346], "q = (1/2, 1/2, 0)": [62, 65, 66, 72, 74, 76, 91, 115, 170, 185, 190, 192, 252, 272, 278, 286, 288, 294, 322, 327, 332, 334, 335, 358], "q = (0, 0, 1)": [62, 62, 76, 84, 84, 99, 99, 108, 121, 161, 212, 212, 244, 268, 268, 275, 278, 295, 328, 328, 328, 331, 331, 359]}, "dispersion_cm-1": {"(ζ, 0, 0)": {"ζ = 0": [0, 0, 0, 78, 93, 93, 109, 109, 125, 191, 204, 204, 259, 272, 272, 286, 287, 292, 329, 329, 331, 337, 337, 343], "ζ = 1/4*": [38, 43, 71, 75, 92, 99, 100, 110, 130, 189, 190, 198, 260, 272, 276, 281, 283, 289, 326, 328, 329, 340, 341, 344], "ζ = 1/2*": [64, 68, 72, 78, 95, 104, 104, 124, 146, 168, 184, 192, 252, 266, 273, 277, 285, 293, 322, 326, 330, 341, 343, 348], "ζ = 3/4*": [62, 71, 76, 76, 95, 97, 103, 110, 139, 168, 196, 205, 246, 265, 271, 276, 282, 292, 325, 329, 330, 335, 336, 355], "ζ = 1": [62, 62, 76, 84, 84, 99, 99, 108, 121, 161, 212, 212, 244, 268, 268, 275, 278, 295, 328, 328, 328, 331, 331, 359]}, "(ζ, ζ, 0)": {"ζ = 0": [0, 0, 0, 78, 93, 93, 109, 109, 125, 191, 204, 204, 259, 272, 272, 286, 287, 292, 329, 329, 331, 337, 337, 343], "ζ = 1/8*": [18, 28, 57, 76, 92, 98, 104, 107, 129, 190, 196, 201, 262, 272, 274, 284, 286, 286, 327, 330, 330, 336, 340, 345], "ζ = 1/4*": [36, 56, 72, 87, 88, 98, 101, 116, 128, 185, 189, 195, 270, 272, 273, 280, 282, 287, 324, 328, 332, 334, 340, 351], "ζ = 3/8*": [52, 67, 77, 78, 79, 82, 92, 114, 156, 184, 190, 192, 258, 273, 278, 283, 287, 288, 322, 327, 333, 334, 336, 356], "ζ = 1/2": [62, 65, 66, 72, 74, 76, 91, 115, 170, 185, 190, 192, 252, 272, 278, 286, 288, 294, 322, 327, 332, 334, 335, 358]}, "(0, 0, ζ)": {"ζ = 0": [0, 0, 0, 78, 93, 93, 109, 109, 125, 191, 204, 204, 259, 272, 272, 286, 287, 292, 329, 329, 331, 337, 337, 343], "ζ = 1/4*": [20, 20, 37, 78, 93, 93, 107, 107, 123, 189, 205, 205, 261, 271, 271, 283, 284, 290, 329, 329, 332, 336, 336, 346], "ζ = 1/2*": [39, 39, 72, 77, 91, 91, 104, 104, 117, 182, 208, 208, 261, 270, 270, 272, 280, 293, 328, 328, 331, 334, 334, 352], "ζ = 3/4*": [55, 55, 76, 87, 87, 100, 100, 104, 111, 170, 211, 211, 249, 269, 269, 274, 278, 295, 328, 328, 329, 332, 332, 357], "ζ = 1": [62, 62, 76, 84, 84, 99, 99, 108, 121, 161, 212, 212, 244, 268, 268, 275, 278, 295, 328, 328, 328, 331, 331, 359]}}, "density_of_states": {"bin_width_cm-1": 20, "percent_of_modes": [0, 1, 3, 10, 11, 7, 2, 1, 3, 9, 1, 0, 3, 13, 9, 0, 18, 7]}, "mean_frequency_cm-1": 210, "mean_frequency_by_element_cm-1": {"Cu": 132, "Mg": 244, "Mn": 191, "S": 244}, "debye_temperature_of_the_mean_frequency_K": 402, "widest_gap_cm-1": 31, "branch_groups": [{"branches": 12, "range_cm-1": [0, 212], "kinetic_energy_percent": {"Cu": 43, "S": 30, "Mn": 17, "Mg": 11}}, {"branches": 6, "range_cm-1": [243, 297], "kinetic_energy_percent": {"S": 84, "Cu": 14}}, {"branches": 6, "range_cm-1": [322, 359], "kinetic_energy_percent": {"S": 56, "Mg": 27, "Mn": 16}}], "zero_point_energy_meV_per_atom": 39.0, "vibrational_free_energy_meV_per_atom": {"50 K": 38, "100 K": 35, "200 K": 18, "298 K": -8, "600 K": -131, "1000 K": -352}, "vibrational_entropy_J_per_K_mol_atoms": {"50 K": 3.4, "100 K": 9.9, "200 K": 21.5, "298 K": 30.1, "600 K": 46.6, "1000 K": 59.1}, "isochoric_heat_capacity_J_per_K_mol_atoms": {"50 K": 6.2, "100 K": 13.0, "200 K": 20.2, "298 K": 22.5, "600 K": 24.3, "1000 K": 24.7}, "isochoric_specific_heat_at_298_K_J_per_g_K": 0.539, "mean_on_site_force_constant_N_per_m": {"Cu": 86, "Mg": 101, "Mn": 157, "S": 129}, "rms_displacement_along_one_axis_at_298_K_Å": {"Cu": 0.127, "Mg": 0.127, "Mn": 0.111, "S": 0.115}, "rms_displacement_along_one_axis_at_0_K_Å": {"Cu": 0.052, "Mg": 0.063, "Mn": 0.049, "S": 0.055}, "rms_displacement_by_axis_at_298_K_Å": {"Cu": {"c": 0.136, "perpendicular to c": 0.122}, "Mg": {"c": 0.132, "perpendicular to c": 0.125}, "Mn": {"c": 0.106, "perpendicular to c": 0.113}, "S": {"c": 0.114, "perpendicular to c": 0.115}}}, "structure": {"cell": {"a": 5.401, "c": 10.584}, "sites": [["Cu", "4d", 0, 0.5, 0.25], ["Mg", "2a", 0, 0, 0], ["Mn", "2b", 0, 0, 0.5], ["S", "8i", 0.2377, 0.2377, 0.3672]], "relaxed_in": "r²SCAN", "starting_structure": "a calculated one from the Alexandria database"}, "ground_state": {"method": "r²SCAN", "program": "dft", "energy_above_hull_meV_per_atom": 58, "magnetic_order": "ferrimagnetic"}, "notes_on_the_results": {"notes": ["For the interpolation, each force constant is shared among its pair's periodic images, with weights that fall as the seventh power of their distance, and the shares are then adjusted to meet Born and Huang's conditions of rotational invariance and zero stress. That leaves the modes at the superlattice's own wavevectors as they were calculated.", "The zone's boundary is listed only where a wave doubles the cell. The softest mode there has 56% of its kinetic energy on Cu, 32% on S and 11% on Mg.", "The dispersion's lines are in the reciprocal axes of the conventional cell, and run from Γ up to the wave that doubles the primitive cell. A point with * is interpolated, which is least sure for the lowest branches, and can make a real mode imaginary, or an imaginary one real.", "The remaining notes are on the crystal's structure and ground state.", "The Mn ions lie on a symmetry axis and, by a rough count from the net moment, may have their d level partly filled. Uniform strains that split it led to no clearly lower state, but no run started from a Jahn–Teller distortion that alternates from ion to ion. So r²SCAN could have missed a gap that needs such a distortion, or an order of the orbitals or charges."]}, "run_times": {"this_property": ["r²SCAN single point (8 atoms, 600 k-points, spin-polarised): 43 s on 4 vCPUs (AMD EPYC).", "r²SCAN single point, 34 runs (spin-polarised): from 32 s (8 atoms, 600 k-points) to 80 s (16 atoms, 300 k-points) on 16 vCPUs (AMD EPYC), summing to 33 min.", "phonopy, phonon spectrum and thermal properties from given force constants (8 atoms): 1 s on 4 vCPUs (Intel Xeon).", "phonopy, phonon spectrum and thermal properties from given force constants (8 atoms): 1 s on 1 vCPU (Intel Xeon).", "phonopy, phonon density of states from given force constants (8 atoms): 1 s on 1 vCPU (Intel Xeon).", "phonopy, phonon dispersion from given force constants (8 atoms): 1 s on 1 vCPU (Intel Xeon).", "Together these used 8.9 vCPU-hours."]}}